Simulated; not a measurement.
{"formula": "CaNi3(CO3)4", "space_group": "R32", "property": "relaxed structure and formation energy", "method": {"name": "r²SCAN+U (U = 2.4 eV on Ni)", "program": "dft", "known_error": "On oxides and halides with a U in our tests, it missed measured formation enthalpies by 0.03 eV per atom and volumes by 1% on average. Its competing phases and elements may have used any of our builds. Put on one zero, their energies agreed within 0.13 meV per atom in nine of ten, but about one magnetic run in fifty ended in another state."}, "notes": ["A learned potential took the relaxation's first steps, and DFT finished it. No distortion of lower symmetry was looked for, except any that an order of spins or orbitals brings, so the crystal may be unstable against one.", "The hull is built from a list of measured and predicted phases of these elements, in the same method. Most of those were relaxed by a learned potential and then loosely by DFT, which in a few left the potential's cell as it was.", "The energies of the metals with a U, and of O₂, F₂ and Cl₂, each have a shift that is fitted to measured formation enthalpies.", "A label such as C1 counts that element's sites, in the structure's order.", "Our list of phases has no other structure of this formula, so none was compared.", "In our tests on oxides of divalent Mn or Ni, the gap in r²SCAN with a U was mostly too narrow, by up to 1.8 eV.", "r²SCAN+U can choose the wrong magnetic order, or give one to a crystal that really has none."], "caution": "Some of these results are doubtful; see the notes after them.", "structure": {"cell": {"a": 9.466, "c": 7.713}, "sites": [["Ca", "3a", 0, 0, 0], ["Ni", "9d", 0.5435, 0, 0], ["C", "3b", 0, 0, 0.5], ["C", "9e", 0.4547, 0, 0.5], ["O", "9e", 0.5913, 0, 0.5], ["O", "9e", 0.8643, 0, 0.5], ["O", "18f", 0.0109, 0.2078, 0.1823]], "relaxed_in": "r²SCAN+U (U = 2.4 eV on Ni)", "before_relaxation": {"source": "a calculated one from the Open Quantum Materials Database", "space_group": "R32", "cell": {"a": 9.467, "c": 7.566}, "sites": [["Ca", "3a", 0, 0, 0], ["Ni", "9d", 0.5428, 0, 0], ["C", "3b", 0, 0, 0.5], ["C", "9e", 0.4556, 0, 0.5], ["O", "9e", 0.5928, 0, 0.5], ["O", "9e", 0.8635, 0, 0.5], ["O", "18f", 0.0108, 0.2067, 0.1833]]}}, "values": {"formation_energy_eV_per_atom": -1.738, "energy_above_hull_meV_per_atom": 22, "band_gap_eV": 3.76, "gap_is_direct": false, "least_direct_gap_eV": 3.98, "density_g_per_cm3": 3.8, "volume_Å3_per_atom": 9.98, "magnetic_order": "ferrimagnetic", "kind_of_order_is_decided_in_this_method": false, "net_moment_μB_per_formula_unit": 2.0, "dimensions_of_bonding": 3, "is_polar": false, "nearest_neighbours_Å": {"C–O": 1.28, "Ni–O": 2.02, "Ca–O": 2.38}, "neighbours": {"Ca": "6 O at 2.38 Å [CaO₆ trigonal prism; 6 more O at 3.14 Å]", "Ni": "6 O (2 at 2.02, 2 at 2.08 and 2 at 2.09 Å) [NiO₆ octahedron, angles 77 to 101°]", "C1 and C2": "3 O at 1.28 to 1.29 Å", "O1 and O2": "1 C at 1.29 Å and 2 Ni at 2.08 to 2.09 Å", "O3": "1 C at 1.28 Å, 1 Ni at 2.02 Å (C–O–Ni 133°) and 1 Ca at 2.38 Å"}, "shortest_distances_of_other_pairs_Å": {"Ni–Ni": 3.27, "Ca–Ni": 3.77}, "lowest_mixture_of_other_formulas": [{"formula": "NiCO3", "space_group": "R-3c", "share_of_atoms": 0.75, "formation_energy_eV_per_atom": -1.506, "structure_is_from": "the Materials Project"}, {"formula": "CaCO3", "space_group": "R-3c", "share_of_atoms": 0.25, "formation_energy_eV_per_atom": -2.522, "structure_is_from": "the Materials Project"}], "energy_above_that_mixture_meV_per_atom": 22}, "notes_on_the_results": {"notes": ["The lowest orders that were compared lie within 1 meV per magnetic atom of each other, so in this method the crystal would order only below about 10 K, if at all, unless other pairs of spins couple more strongly.", "Through its 6 O, Ca shares corners with 6 Ni and 6 C. Through its 6 O, Ni shares edges with 2 Ni, and corners with 2 Ca and 6 C. Through its 3 O, C1 shares corners with 6 Ni. Through its 3 O, C2 shares corners with 2 Ca and 4 Ni.", "The formation energy is relative to fcc Ca, Ni's fitted energy, graphite and O₂'s fitted energy.", "The relaxed crystal is itself among the listed phases, one from OQMD.", "The magnetic order is undecided, since the lowest states are too close to rank with confidence.", "The gap depends on the order: in r²SCAN+U and on the same k-points, another state, with opposed spins and no net moment, has a gap that is 0.20 eV wider.", "Occupations of the d shells' natural orbitals, out of 1 for each spin, with U = 2.4 eV on Ni: Ni, majority 1.00 × 3, 0.99 × 2 and minority 1.00 × 3, 0.12 × 2.", "The band gap runs from the top of the valence bands at the zone-boundary point k = (0.5, 0.5, 0) in the majority spin to the bottom of the conduction bands at the zone-boundary point k = (0, 1, 0.5) in the other. The least direct gap within one spin lies at the zone-boundary point k = (0.5, 0.5, 0). Here k is in the reciprocal axes of the conventional cell."]}, "run_times": {"relaxation_and_ground_state": ["The learned potential PET-OMat, first guess at the structure, which DFT may not use (20 atoms): 14 s on 4 vCPUs (AMD EPYC).", "r²SCAN+U single point, 11 runs: from 11 s (20 atoms, 54 k-points, light settings) to 3.3 min (20 atoms, 6×6×6 k-mesh, spin-polarised) on 4 vCPUs, summing to 7.9 min.", "r²SCAN+U single point, 2 runs (40 atoms, spin-polarised, light settings): 8 s (3×3×3 k-mesh) and 11 s (32 k-points) on 16 vCPUs (AMD EPYC).", "r²SCAN+U single point (40 atoms, 108 k-points, spin-polarised): 5 s on one H100 GPU.", "r²SCAN+U relaxation (20 atoms, 54 k-points, spin-polarised, 6 steps): 4 s on one H100 GPU.", "r²SCAN+U single point with band energies (20 atoms, 6×6×6 k-mesh, bands at 142 k-points, spin-polarised): 2.6 min on 4 vCPUs (Intel Xeon 6975P-C).", "r²SCAN+U single point with band energies (20 atoms, 6×6×6 k-mesh, bands at 44 k-points, spin-polarised): 4 s on one H100 GPU.", "r²SCAN+U single point with band energies (20 atoms, 6×6×6 k-mesh, bands at 19 k-points, spin-polarised): 18 s on 16 vCPUs (AMD EPYC).", "Together these used 53 vCPU-minutes and 13 s of an H100."]}}